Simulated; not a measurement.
{"formula": "Al2BiAs", "space_group": "I-42d", "property": "quasiparticle band gap", "method": {"name": "G₀W₀ from r²SCAN, without phonons or spin–orbit coupling, but for the values that name the coupling", "program": "dft", "known_error": "In our tests on nine simple compounds of Tl, Pb or Bi, G₀W₀ from r²SCAN was 0.3 eV too wide on average with spin–orbit coupling."}, "notes": ["For the gap with spin–orbit coupling, each band edge is moved as the coupling moves it in r²SCAN.", "The DFT code gives the quasiparticle levels, and our own scripts extrapolate them in plane waves and k-points and interpolate them onto a denser mesh of k-points."], "values": {"band_gap_eV": 1.63, "gap_type": "direct", "valence_top_at": "Γ", "conduction_bottom_at": "Γ", "least_direct_gap_eV": 1.63, "numerical_error_eV": 0.06, "quasiparticle_weight_at_valence_top": 0.78, "quasiparticle_weight_at_conduction_bottom": 0.78, "gap_between_the_same_states_in_r²SCAN_eV": 1.22, "gap_between_the_same_states_with_bare_exchange_eV": 5.9, "band_gap_with_spin_orbit_eV": 1.33, "least_direct_gap_with_spin_orbit_eV": 1.33}, "structure": {"cell": {"a": 6.004, "c": 11.914}, "sites": [["Al", "8d", 0.2852, 0.25, 0.125], ["Bi", "4a", 0, 0, 0], ["As", "4b", 0, 0, 0.5]], "relaxed_in": "r²SCAN+rVV10", "starting_structure": "a calculated one from the Alexandria database"}, "ground_state": {"method": "r²SCAN+rVV10", "program": "dft", "energy_above_hull_meV_per_atom": 44, "band_gap_eV": 1.21, "band_gap_with_spin_orbit_eV": 0.91, "magnetic_order": "none"}, "notes_on_the_results": {"notes": ["G₀W₀ starts from r²SCAN without rVV10, whose gap on this structure is 1.22 eV.", "On 75 k-points, with the screening and the empty bands cut off at 100 eV, G₀W₀'s gap is an unconverged 1.69 eV. Extrapolating the mesh, from 32 and 75 points, changes that by +0.04 eV. Extrapolating the basis, by runs with harder PAW files and cutoffs of up to 260 eV on a coarser mesh, and by a remainder that is fitted to higher cutoffs in small cells, changes it by −0.10 eV. The numerical error is about ±0.06 eV, mostly from the basis."]}, "run_times": {"this_property": ["G₀W₀@r²SCAN quasiparticle energies with their ground state, 4 runs (8 atoms): from 9 s (4 k-points, 524 bands, 100 eV screening cutoff) to 52 s (32 k-points, 524 bands, 100 eV screening cutoff) on 4 vCPUs (Intel Xeon), summing to 1.8 min.", "G₀W₀@r²SCAN quasiparticle energies with their ground state, 2 runs (8 atoms): 24 s (75 k-points, 524 bands, 100 eV screening cutoff) and 49 s (4 k-points, 2,104 bands, 260 eV screening cutoff) on 16 vCPUs (Intel Xeon).", "r²SCAN+rVV10 single point with band energies (8 atoms, 75 k-points, bands at 16 k-points): 7 s on 4 vCPUs (Intel Xeon).", "r²SCAN single point, 2 runs (8 atoms): 6 s (75 k-points) and 10 s (200 k-points) on 4 vCPUs (Intel Xeon).", "r²SCAN single point with band energies, 3 runs (8 atoms, 75 k-points): from 7 s (bands at 6 k-points) to 11 s (bands at 49 k-points) on 4 vCPUs (Intel Xeon), summing to 27 s.", "r²SCAN+SOC single point with band energies (8 atoms, 75 k-points, with a search for the band edges over many further k-points): 8 s on 16 vCPUs (Intel Xeon).", "Together these used 32 vCPU-minutes."]}}